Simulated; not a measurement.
{"formula": "C13H10CdFNO5", "space_group": "P-1", "property": "spin–orbit splittings at the band edges", "method": {"name": "r²SCAN with spin–orbit coupling", "program": "dft", "known_error": "In our tests on 11 semiconductors with no atom heavier than tellurium, r²SCAN's split-off energies were typically 5% under the measured ones (in Carrier and Wei, arXiv:cond-mat/0403409), while its gaps are usually too narrow, and its spin splittings have had only one test against measurement (Sakano et al., arXiv:1205.3005)."}, "notes": ["The bands, and so the gap, were made self-consistent with spin–orbit coupling, with no atom moved.", "The crystal has an inversion, which with time reversal keeps every level twofold, so no band's spins are split.", "Coordinates of k are in the reciprocal axes of the conventional cell.", "The remaining notes are on the crystal's structure and ground state.", "The gap in r²SCAN+rVV10 is typically 20 to 30% too narrow, by our tests."], "structure": {"cell": {"a": 7.844, "b": 8.059, "c": 10.848, "alpha": 84.07, "beta": 72.27, "gamma": 75.67}, "sites": [["N", "2i", 0.1229, 0.1082, 0.123], ["H", "2i", 0.036, 0.7614, 0.3088], ["H", "2i", 0.0524, 0.7191, 0.9623], ["H", "2i", 0.0598, 0.6067, 0.6696], ["H", "2i", 0.0748, 0.5122, 0.1356], ["H", "2i", 0.102, 0.8285, 0.4942], ["H", "2i", 0.2652, 0.1329, 0.7415], ["H", "2i", 0.2612, 0.5701, 0.0816], ["H", "2i", 0.282, 0.922, 0.2132], ["H", "2i", 0.4041, 0.9112, 0.4075], ["H", "2i", 0.3845, 0.4464, 0.3238], ["Cd", "2i", 0.3535, 0.2352, 0.0087], ["C", "2i", 0.0104, 0.8767, 0.2502], ["C", "2i", 0.0384, 0.8344, 0.9019], ["C", "2i", 0.1476, 0.9656, 0.1977], ["C", "2i", 0.156, 0.0653, 0.7777], ["C", "2i", 0.1806, 0.9189, 0.856], ["C", "2i", 0.1905, 0.6432, 0.632], ["C", "2i", 0.2146, 0.7674, 0.5334], ["C", "2i", 0.3135, 0.437, 0.7928], ["C", "2i", 0.3351, 0.5657, 0.6833], ["C", "2i", 0.3487, 0.8598, 0.8991], ["C", "2i", 0.382, 0.8153, 0.4848], ["C", "2i", 0.4775, 0.2646, 0.4623], ["C", "2i", 0.5036, 0.6121, 0.6358], ["O", "2i", 0.1557, 0.4208, 0.8606], ["O", "2i", 0.2062, 0.4786, 0.1309], ["O", "2i", 0.3763, 0.7168, 0.9572], ["O", "2i", 0.4571, 0.9602, 0.8795], ["O", "2i", 0.4595, 0.3491, 0.8154], ["F", "2i", 0.3129, 0.2212, 0.5094]], "relaxed_in": "r²SCAN+rVV10", "starting_structure": "a measured one from the Crystallography Open Database"}, "values": {"r²SCAN_gap_without_the_coupling_eV": 3.5, "r²SCAN_gap_with_the_coupling_eV": 3.5, "valence_top_at": "zone-boundary point k = (0.5, 0, 0)", "conduction_bottom_at": "zone-boundary point k = (0.5, 0.5, 0)", "valence_spin_splitting_meV": 0, "valence_spin_splitting_coefficient_α_eV_Å": 0, "conduction_spin_splitting_meV": 0, "conduction_spin_splitting_coefficient_α_eV_Å": 0}, "ground_state": {"method": "r²SCAN+rVV10", "program": "dft", "energy_above_hull_meV_per_atom": 209, "magnetic_order": "none"}, "notes_on_the_results": {"notes": ["Without the coupling, neither edge is a threefold level that lies clear of the other bands, so no split-off energy is given.", "The remaining notes are on the crystal's structure and ground state.", "Its volume ends 7% smaller than in the measured structure from which it began. The calculation leaves out thermal and zero-point expansion."]}, "run_times": {"this_property": ["r²SCAN single point, 2 runs (62 atoms): 9 s (18 k-points) and 24 s (75 k-points) on 16 vCPUs (AMD EPYC).", "r²SCAN single point with band energies, 3 runs (62 atoms, 18 k-points): from 14 s (bands at 15 k-points) to 34 s (bands at 96 k-points) on 16 vCPUs (AMD EPYC), summing to 72 s.", "r²SCAN+SOC single point with band energies (62 atoms, 18 k-points, with a search for the band edges over many further k-points): 40 s on 16 vCPUs (AMD EPYC).", "Together these used 39 vCPU-minutes."]}}